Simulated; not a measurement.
{"material": "amorphous SiO₂/largely crystalline HfO₂ with an oxide layer of 50% Al and 50% Ge", "family": "dipole layers between amorphous silica and largely crystalline hafnia", "design": {"dopant": "Ge", "codopant": "Al", "share": 50}, "added_cations_1e14_per_cm2": {"Al": 3.63, "Ge": 3.63}, "method": "Learned potentials made this structure. NEP89 quenched the two films, and PET-MAD relaxed them, and then, with every mass set to 25 u, melted the middle of the stack at 5000 K, held it at 3200 K for 4.5 ps, cooled it to 1400 K in 9 ps and then to 100 K, and relaxed it. r²SCAN at 500 eV (PAW, Γ point, dipole correction) then relaxed it for up to 12 steps, towards 0.12 eV/Å. Atoms tagged 0 stayed where the potentials put them, and those tagged 2 moved as one body. The undoped stacks' and crystalline oxides' values were calculated beforehand in the DFT code, with the same PAW files. A threshold shift is the vacuum step of a blank, which is the same stack with a layer of HfO₂, less this stack's.", "check_against_measurements": "This method missed its check: for six elements, differences between mean shifts were 0.32 V off, where 0.25 was allowed and predicting no change gives 0.44. That supports a large change's direction, and not its size. The other quantities are unchecked. Measured with Al alone, in other stacks: +40 mV for each 10¹⁴/cm² (Suarez-Segovia et al., IEEE Electron Device Letters), and +0.12 V for 0.56 nm of its oxide (Zheng et al., IEEE Transactions on Electron Devices, 2022). No measured shift was compared for Ge.", "limits": "There is no silicon channel, gate metal or fixed charge, and the layer was put at the interface by hand. The potentials have no explicit long-range electrostatics. PET-MAD's energies favour large dipoles more than r²SCAN's do, so it probably exaggerates differences between layers. The slab's free faces can set its gap. The melt's height is fixed by an assumed volume for each oxide, which the added thickness mostly repeats.", "note": "This is one small glass. Its step scatters from glass to glass by 0.6 to 1.2 V, depending on the layer, so only the mean of many is a prediction. A state's shares are as the DFT code divides it among the atoms, and another division would give other shares.", "zero_of_the_shifts": "The blank only adds HfO₂ to HfO₂, which should shift nothing, yet its vacuum step lies 0.26 ± 0.05 V from that of the stack with no layer, for an unknown cause. So the zero of these shifts is unsure by about that much, and those from the blank were mostly more negative than the measured ones.", "threshold_shift_of_all_cells_V": {"mean": 0.237, "standard_error": 0.084, "cells": 124, "mean_from_the_stack_with_no_layer": 0.502}, "r2SCAN": {"vacuum_step_hafnia_less_silica_eV": -1.884, "slab_gap_eV": 3.84, "highest_filled_state_shares": {"O": 0.95, "Si": 0.0, "Hf": 0.04, "Al": 0.0, "Ge": 0.0}, "lowest_empty_state_shares": {"O": 0.47, "Si": 0.01, "Hf": 0.26, "Al": 0.01, "Ge": 0.25}, "threshold_shift_V": 0.266, "largest_force_left_eV_per_angstrom": 0.091, "dopants": {"Al": {"effective_coordination_number": 3.83, "oxygen_bond_angstrom": 1.752, "share_of_its_oxygens_on_Si": 0.31, "share_of_its_oxygens_on_Hf": 0.38}, "Ge": {"effective_coordination_number": 4.14, "oxygen_bond_angstrom": 1.771, "share_of_its_oxygens_on_Si": 0.24, "share_of_its_oxygens_on_Hf": 0.59}}, "Si_O_Si_bridges": 42, "oxygens_on_one_Si": 12, "O_O_bonds": 0}, "structure_from_the_learned_potentials": {"cell_angstrom": [10.5, 10.5, 29.0], "elements": "O O O O Si O Si O O O O O Si O O Si Si Si O Si Si O O O Si O Si O O Si O O O Si O O O O O Si Si O O Si O O O O O Si Si O O O O O O Si Si O Si O O O Si Si O O Si O O Si O O Hf Hf O O O O O O O O O Hf Hf O Hf O Hf Hf Hf Hf O O Hf O Hf O O O O O O O O Hf Hf O Hf Hf Hf O O O Hf O O O O O O Hf O Hf O O O O O O Hf Hf O O O Hf O O O O Hf Hf Al Al O Ge O O O Al O O O Al O O O Ge Ge Ge O O O O", "tags": "1011000011011110101110010000111011011111000100010111010000001110010100101121121211222112121112222122121112122222112222212112111112122121111222121111111111111111111111", "positions_angstrom": [[1.663, 6.21, 10.249], [8.443, 6.073, 7.913], [1.665, 2.917, 15.56], [4.963, 8.041, 12.47], [9.724, 2.888, 8.394], [2.887, 0.908, 8.099], [4.263, 3.494, 7.067], [10.034, 6.24, 5.903], [0.607, 8.661, 10.333], [0.325, 6.974, 12.496], [4.219, 4.968, 6.4], [9.551, 6.547, 10.328], [3.64, 1.765, 9.276], [3.433, 8.063, 10.332], [4.642, 5.183, 13.36], [7.697, 0.242, 5.924], [1.912, 2.51, 11.748], [8.454, 5.959, 6.28], [6.283, 0.823, 12.213], [4.288, 4.541, 11.907], [7.159, 4.236, 11.526], [3.634, 6.554, 8.262], [2.22, 6.694, 6.097], [0.348, 2.856, 11.485], [1.938, 1.7, 7.012], [7.77, 4.581, 5.69], [6.352, 8.117, 6.184], [4.83, 7.526, 6.039], [7.576, 4.872, 10.096], [5.69, 0.305, 10.762], [8.228, 3.056, 11.85], [3.028, 2.708, 6.311], [8.908, 8.848, 9.033], [8.89, 5.489, 9.346], [8.655, 2.882, 7.207], [9.209, 1.955, 9.614], [7.186, 5.328, 12.74], [5.627, 3.653, 11.531], [2.56, 1.804, 10.467], [9.408, 2.146, 11.213], [7.491, 9.409, 8.567], [9.236, 10.458, 5.48], [0.541, 7.594, 7.998], [0.46, 7.092, 10.915], [6.641, 9.567, 5.452], [3.904, 3.24, 8.659], [10.012, 4.357, 9.029], [6.728, 9.869, 9.943], [6.643, 8.289, 7.766], [3.198, 6.568, 9.829], [0.474, 2.63, 16.637], [9.718, 9.607, 17.033], [7.672, 0.173, 7.558], [7.698, 8.771, 12.868], [0.144, 10.117, 7.765], [0.609, 8.67, 5.597], [5.844, 3.1, 6.896], [0.024, 8.908, 8.846], [0.727, 7.261, 6.398], [7.322, 1.73, 5.372], [6.119, 5.486, 13.977], [2.888, 3.747, 12.12], [4.139, 5.563, 10.678], [1.306, 0.767, 5.84], [0.179, 10.134, 6.135], [3.759, 8.788, 11.735], [0.671, 2.4, 7.813], [4.224, 1.937, 14.492], [3.73, 6.478, 6.664], [7.495, 7.1, 5.638], [5.163, 1.381, 9.671], [7.357, 3.101, 6.278], [7.767, 5.267, 19.765], [10.389, 1.769, 20.003], [7.536, 7.124, 23.2], [1.723, 2.644, 19.587], [10.2, 8.897, 19.991], [8.684, 1.875, 23.628], [1.05, 1.65, 17.837], [9.01, 3.626, 21.815], [8.284, 0.69, 18.504], [10.261, 9.431, 13.669], [3.434, 5.371, 23.625], [1.036, 3.622, 21.622], [0.997, 8.874, 23.58], [10.343, 0.036, 18.825], [8.311, 0.517, 16.423], [8.685, 8.873, 23.628], [6.372, 3.798, 19.484], [6.284, 3.627, 21.615], [3.537, 9.958, 18.719], [5.884, 0.942, 14.153], [0.927, 7.341, 19.534], [7.536, 3.625, 23.201], [3.44, 8.878, 23.624], [6.243, 8.876, 23.569], [4.876, 8.877, 22.095], [0.01, 4.008, 17.318], [10.127, 8.875, 22.106], [3.439, 1.875, 23.624], [5.147, 5.413, 19.862], [3.755, 3.625, 21.807], [1.354, 8.012, 14.896], [3.039, 6.107, 16.425], [1.611, 9.326, 18.414], [3.76, 7.125, 21.815], [2.055, 0.131, 15.236], [4.875, 1.877, 22.094], [7.539, 0.124, 23.201], [0.995, 1.876, 23.583], [10.127, 1.876, 22.107], [2.289, 3.623, 23.205], [6.612, 0.028, 19.522], [7.973, 0.528, 14.36], [9.008, 7.128, 21.81], [6.239, 5.376, 23.572], [2.289, 7.125, 23.206], [6.286, 7.123, 21.613], [1.038, 7.128, 21.621], [2.788, 7.114, 18.895], [3.759, 0.128, 21.808], [4.816, 9.129, 19.983], [6.201, 6.921, 14.677], [2.294, 0.124, 23.206], [9.7, 1.837, 16.05], [6.738, 7.061, 19.419], [8.198, 6.874, 17.887], [7.738, 3.727, 17.776], [3.06, 1.232, 19.463], [0.991, 5.379, 23.573], [5.451, 10.311, 17.819], [8.681, 5.378, 23.624], [4.873, 5.374, 22.097], [3.812, 5.539, 18.125], [6.243, 1.878, 23.568], [5.518, 7.295, 17.771], [10.417, 5.572, 19.909], [9.304, 5.246, 18.284], [7.499, 8.797, 19.744], [9.012, 0.125, 21.815], [1.038, 0.124, 21.626], [6.287, 0.124, 21.615], [2.031, 7.723, 16.707], [10.123, 5.378, 22.1], [8.841, 8.011, 16.688], [1.552, 9.561, 13.96], [6.594, 1.783, 16.049], [5.543, 8.813, 16.69], [7.334, 9.06, 16.503], [9.317, 0.648, 11.806], [0.268, 6.948, 17.646], [6.185, 8.306, 13.624], [5.22, 3.957, 17.647], [1.859, 1.498, 13.021], [9.203, 7.212, 15.219], [10.32, 7.6, 14.011], [5.511, 9.582, 14.812], [2.492, 9.069, 12.648], [5.796, 1.918, 19.856], [6.502, 3.471, 16.526], [8.751, 10.105, 13.052], [2.509, 1.689, 14.646], [4.276, 10.224, 11.234], [6.533, 4.31, 15.042], [2.552, 4.225, 18.833], [3.711, 8.93, 16.817]]}, "structure_after_r2SCAN": {"cell_angstrom": [10.5, 10.5, 29.0], "elements": "O O O O Si O Si O O O O O Si O O Si Si Si O Si Si O O O Si O Si O O Si O O O Si O O O O O Si Si O O Si O O O O O Si Si O O O O O O Si Si O Si O O O Si Si O O Si O O Si O O Hf Hf O O O O O O O O O Hf Hf O Hf O Hf Hf Hf Hf O O Hf O Hf O O O O O O O O Hf Hf O Hf Hf Hf O O O Hf O O O O O O Hf O Hf O O O O O O Hf Hf O O O Hf O O O O Hf Hf Al Al O Ge O O O Al O O O Al O O O Ge Ge Ge O O O O", "tags": "1011000011011110101110010000111011011111000100010111010000001110010100101121121211222112121112222122121112122222112222212112111112122121111222121111111111111111111111", "positions_angstrom": [[1.816, 6.286, 10.244], [8.443, 6.073, 7.913], [2.134, 2.836, 15.554], [5.249, 7.998, 12.43], [9.724, 2.888, 8.394], [2.887, 0.908, 8.099], [4.263, 3.494, 7.067], [10.034, 6.24, 5.903], [0.654, 8.683, 10.322], [0.487, 6.901, 12.453], [4.219, 4.968, 6.4], [9.657, 6.554, 10.3], [3.674, 1.755, 9.258], [3.715, 8.108, 10.288], [4.835, 5.207, 13.39], [7.697, 0.242, 5.924], [2.065, 2.525, 11.769], [8.454, 5.959, 6.28], [6.588, 0.898, 12.136], [4.453, 4.565, 11.934], [7.312, 4.246, 11.543], [3.634, 6.554, 8.262], [2.22, 6.694, 6.097], [0.507, 2.9, 11.514], [1.938, 1.7, 7.012], [7.77, 4.581, 5.69], [6.352, 8.117, 6.184], [4.83, 7.526, 6.039], [7.645, 4.895, 10.108], [5.818, 0.359, 10.785], [8.402, 3.085, 11.886], [3.028, 2.708, 6.311], [8.911, 8.841, 9.037], [8.936, 5.517, 9.335], [8.655, 2.882, 7.207], [9.278, 1.965, 9.649], [7.363, 5.367, 12.727], [5.782, 3.663, 11.562], [2.646, 1.776, 10.486], [9.577, 2.17, 11.231], [7.491, 9.409, 8.567], [9.236, 10.458, 5.48], [0.541, 7.594, 7.998], [0.568, 7.103, 10.878], [6.641, 9.567, 5.452], [3.904, 3.24, 8.659], [10.012, 4.357, 9.029], [6.753, 9.85, 9.947], [6.643, 8.289, 7.766], [3.352, 6.611, 9.843], [0.988, 2.445, 16.632], [10.193, 9.509, 16.947], [7.672, 0.173, 7.558], [8.035, 8.738, 12.799], [0.144, 10.117, 7.765], [0.609, 8.67, 5.597], [5.844, 3.1, 6.896], [0.024, 8.908, 8.846], [0.727, 7.261, 6.398], [7.322, 1.73, 5.372], [6.326, 5.502, 13.984], [3.066, 3.748, 12.136], [4.275, 5.594, 10.711], [1.306, 0.767, 5.84], [0.179, 10.134, 6.135], [4.024, 8.755, 11.734], [0.671, 2.4, 7.813], [4.612, 1.891, 14.411], [3.73, 6.478, 6.664], [7.495, 7.1, 5.638], [5.186, 1.351, 9.67], [7.357, 3.101, 6.278], [8.469, 5.183, 19.712], [11.059, 1.617, 19.936], [8.292, 7.047, 23.164], [2.304, 2.508, 19.34], [10.898, 8.794, 19.957], [9.44, 1.797, 23.592], [1.604, 1.335, 17.677], [9.766, 3.548, 21.779], [8.828, 0.654, 18.418], [10.585, 9.34, 13.707], [4.19, 5.293, 23.589], [1.792, 3.544, 21.586], [1.753, 8.796, 23.544], [10.897, -0.112, 18.724], [8.781, 0.476, 16.36], [9.441, 8.795, 23.592], [7.059, 3.73, 19.439], [7.04, 3.549, 21.579], [4.118, 9.7, 18.656], [6.303, 0.951, 14.094], [1.618, 7.252, 19.501], [8.292, 3.547, 23.165], [4.196, 8.8, 23.588], [6.999, 8.798, 23.533], [5.632, 8.799, 22.058], [0.73, 3.682, 17.652], [10.883, 8.797, 22.07], [4.195, 1.797, 23.588], [5.867, 5.358, 19.842], [4.511, 3.547, 21.771], [1.735, 7.893, 14.863], [3.654, 6.0, 16.446], [2.149, 9.136, 18.244], [4.516, 7.048, 21.779], [2.521, 0.031, 15.144], [5.631, 1.799, 22.058], [8.295, 0.046, 23.165], [1.751, 1.798, 23.546], [10.883, 1.798, 22.071], [3.045, 3.546, 23.169], [7.171, -0.048, 19.462], [8.388, 0.51, 14.303], [9.764, 7.05, 21.774], [6.995, 5.298, 23.536], [3.045, 7.047, 23.169], [7.042, 7.046, 21.577], [1.794, 7.05, 21.585], [3.521, 7.171, 18.921], [4.515, 0.05, 21.772], [5.516, 9.04, 19.949], [6.467, 6.954, 14.668], [3.05, 0.047, 23.17], [10.158, 1.817, 15.995], [7.42, 7.016, 19.384], [8.879, 6.845, 17.899], [8.352, 3.742, 17.628], [3.599, 1.024, 19.278], [1.747, 5.301, 23.537], [5.997, 10.178, 17.747], [9.437, 5.3, 23.588], [5.629, 5.297, 22.06], [4.471, 5.504, 18.154], [6.999, 1.8, 23.532], [6.159, 7.225, 17.738], [11.092, 5.504, 19.901], [10.0, 5.186, 18.273], [8.173, 8.772, 19.637], [9.768, 0.047, 21.779], [1.794, 0.046, 21.589], [7.043, 0.046, 21.579], [2.577, 7.587, 16.61], [10.879, 5.3, 22.064], [9.278, 7.955, 16.604], [1.882, 9.463, 13.947], [7.082, 1.782, 15.993], [6.076, 8.7, 16.587], [7.834, 8.988, 16.347], [9.624, 0.657, 11.804], [0.985, 6.688, 17.636], [6.507, 8.298, 13.533], [5.823, 3.905, 17.676], [2.071, 1.506, 13.034], [9.64, 7.002, 15.241], [10.68, 7.49, 14.008], [5.95, 9.596, 14.722], [2.701, 8.898, 12.594], [6.422, 1.857, 19.831], [7.036, 3.472, 16.47], [9.118, 10.045, 13.011], [2.912, 1.614, 14.568], [4.484, 10.271, 11.453], [6.789, 4.315, 15.009], [3.257, 4.176, 18.893], [4.263, 8.786, 16.709]]}, "run_times": ["melt and quench of 2 cells with the learned potential PET-MAD, 64 runs (166 atoms): 2,075 to 5,449 s each on 4 vCPUs (AMD EPYC, Intel Xeon).", "r²SCAN relaxation, 128 runs (166 atoms): 101 to 726 s each on 16 vCPUs (AMD EPYC, Intel Xeon).", "HSE06 single point, 4 runs (166 atoms): 355 to 490 s each on 16 vCPUs (AMD EPYC)."]}